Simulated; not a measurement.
{"formula": "AuAsSe", "space_group": "P2_1/c", "property": "refractive index and optical absorption", "method": {"name": "r²SCAN+rVV10 by independent particles, moved to HSE06's gap, without excitons, local fields, phonons or spin–orbit coupling", "program": "dft", "known_error": "In our tests on 54 crystals with direct gaps over 1.2 eV, it missed the refractive index measured below the gap by 3% on average, while Abbe numbers were about a quarter too high, and absorption near the edge was often only half the measured."}, "notes": ["Local fields would lower the index and the absorption most for light polarised perpendicular to its layers. In our tests on four layered semiconductors, that index less the one within the layers was 0.2 to 0.6 too high, so a large birefringence may be half the real one, and a small one many times too small or of the wrong sign. If p, d or f levels of Au form a band edge, spin–orbit coupling mixes them, which can brighten a weak or forbidden transition, though not one that parity forbids, and can shrink the spread between polarisations.", "Coordinates of k are in the reciprocal axes of the conventional cell.", "The remaining notes are on the crystal's structure and ground state.", "The crystal lies 21 meV per atom above another structure of this formula, one from our own calculations in space group Pbca."], "caution": "The crystal's structure or ground state is in some doubt; see the notes after the results.", "values": {"refractive_index_at_long_wavelengths": 3.92, "electronic_permittivity": 15.3, "refractive_index_at_589_nm": 4.83, "refractive_index_at_589_nm_by_polarisation": {"at 41° from c": 3.05, "at 21° from a": 4.99, "along b": 6.03}, "birefringence_at_long_wavelengths": 1.124, "birefringence_at_589_nm": 2.98, "abbe_number": null, "onset_of_direct_absorption_at_1_per_μm_eV": 1.27, "onset_above_band_gap_eV": 0.32, "onset_of_direct_absorption_at_10_per_μm_eV": 1.54, "direct_absorption_at_589_nm_per_μm": 42, "efficiency_of_an_ideal_solar_cell_0.5_μm_thick_by_direct_absorption_percent": 22.1}, "structure": {"cell": {"a": 5.953, "b": 5.761, "c": 8.699, "beta": 109.8}, "sites": [["Au", "4e", 0.241, 0.0111, 0.2474], ["As", "4e", 0.1863, 0.0969, 0.8501], ["Se", "4e", 0.312, 0.608, 0.1516]], "relaxed_in": "r²SCAN+rVV10", "starting_structure": "a calculated one from the Alexandria database"}, "ground_state": {"method": "r²SCAN+rVV10", "program": "dft", "energy_above_hull_meV_per_atom": 21, "magnetic_order": "none"}, "notes_on_the_results": {"notes": ["Every transition is moved up by 0.28 eV, which makes the least direct gap 1.22 eV, as in HSE06. The band gap in HSE06 is 0.94 eV, and without phonons nothing is absorbed between the two.", "The transition across r²SCAN+rVV10's least direct gap, at a point near k = (0.4, 0.3, 0.1), is weak: its Kane energy 2|p|²/m is 0.16 eV, as a mean over polarisations. The first transition at that point whose mean Kane energy is 1 eV or more lies 0.66 eV higher.", "Some polarisation reaches 1 per μm at 1.24 eV, and at 1.43 eV all of them do, a spread of 0.19 eV. The first polarisation lies at 32° from a and the last at 9° from c, 87° apart.", "Up to 8 eV, the mean ε₂, smoothed by 0.1 eV, has a peak of 20 at 2.2 eV.", "Light of 589 nm lies above the direct gap, so the index there is the real part of a complex one, which we haven't tested and which can change fast with the wavelength. The mean index doesn't rise from 656 nm to 486, where it is 4.99 and 3.88, so it has no Abbe number.", "Sunlight (AM1.5G) offers 51.3 mA/cm² above the band gap of 0.94 eV, of which a film 500 nm thick on a mirror, with no reflection at its front, absorbs 37.2 by direct transitions. With only the radiative loss of a perfect absorber with that gap, a film's efficiency would be 22.1%.", "The onsets share the error of HSE06's gap. In our tests on 27 semiconductors to which it gave under 1 eV, HSE06 missed the measured gap by 0.2 eV on average.", "The remaining notes are on the crystal's structure and ground state.", "At its size, the gap in r²SCAN+rVV10 is typically 20 to 40% too narrow, by our tests, and can be under half the real one."]}, "run_times": {"this_property": ["HSE06 single point with band energies (12 atoms, 75 k-points, bands at 11 k-points): 1.8 min on 16 vCPUs (Intel Xeon).", "r²SCAN+rVV10 single point with independent-particle optics (12 atoms, 120 k-points, 30-point k-mesh for the optics, 153 bands, k·p interpolation between the k-points): 27 s on 16 vCPUs (AMD EPYC).", "r²SCAN+rVV10 single point with independent-particle optics (12 atoms, 120 k-points, 1 k-point for the optics, 18 empty bands): 19 s on 16 vCPUs (AMD EPYC).", "Together these used 41 vCPU-minutes."]}}